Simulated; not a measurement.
{"formula": "Y3Sc4Pd4", "space_group": "Immm", "property": "orbital make-up of the electronic states", "method": {"name": "r²SCAN, with Löwdin's projections of the states", "program": "our DFT code", "known_error": "In our tests on 61 crystals, our DFT code and VASP agreed within 0.05 eV on a centre and 1 point on a share nine times in ten, but another choice of orbitals often changes a share by 10 to 60% of itself, and typically moves a centre by 0.1 eV, or by 0.3 for an early metal's d and 0.7 for a metal's p."}, "notes": ["Our DFT code projects the states on free atoms' orbitals, made orthogonal by Löwdin's method, and our own script averages over energy, so counts and shares are approximate.", "A shell's centre is the mean energy of the middle 80% of its filled states, over all its element's atoms, and its marks are the means around their 10% and 90% points. Its count includes its share of the bonds, so a formally empty shell has one too.", "Energies are from the Fermi level, and states are counted down to −12 eV, or −17 for Y 4d and Sc 3d. A shell may have gaps between its marks, so its centre is a mean and needn't be a level. Weight in a distant band can pull a mark far out, and the centre too.", "Densities of states are of both spins, and are converged to about 5%, except beside narrow peaks and in dips. Those at the Fermi level are averaged over about 0.1 eV, so beside a steep edge they take in its tail.", "The rest of the states lies in shells that aren't named, such as most elements' outer s, or in no orbital, as between the atoms. Most metals' empty p shells aren't projected on, so their neighbours' counts and shares take in part of that weight.", "The d shells of Y and Sc are wide enough to take in part of the neighbours' states, so their weight in the filled states and at the Fermi level can be too high."], "values": {"filled_shells": {"Y 4d": {"electrons_per_atom": 2.0, "centre_eV": -1.75, "lower_mark_eV": -4.0, "upper_mark_eV": -0.2}, "Sc 3d": {"electrons_per_atom": 1.8, "centre_eV": -1.6, "lower_mark_eV": -3.9, "upper_mark_eV": -0.1}, "Pd 4d": {"electrons_per_atom": 9.3, "centre_eV": -3.63, "lower_mark_eV": -4.1, "upper_mark_eV": -2.8}}, "states_at_the_fermi_level_per_eV_per_atom": 0.96, "mean_states_per_eV_per_atom_in_ranges_from_the_fermi_level": {"−1.5 to 0 eV": 0.65, "−0.3 to 0 eV": 1.22, "0 to 0.3 eV": 0.99, "0 to 1.5 eV": 1.13}, "shares_at_the_fermi_level_percent": {"Sc 3d": 40, "Y 4d": 34, "Pd 4d": 5, "the rest": 21}, "states_at_the_fermi_level_per_eV_per_atom_of_its_element": {"Y 4d": 1.19, "Sc 3d": 1.06, "Pd 4d": 0.12}}, "structure": {"cell": {"a": 4.428, "b": 7.577, "c": 14.637}, "sites": [["Y", "2a", 0, 0, 0], ["Y", "4j", 0.5, 0, 0.3902], ["Sc", "8l", 0, 0.2973, 0.3261], ["Pd", "4h", 0, 0.186, 0.5], ["Pd", "4i", 0, 0, 0.2143]], "relaxed_in": "r²SCAN", "starting_structure": "a calculated one from the Alexandria database"}, "ground_state": {"method": "r²SCAN", "program": "our DFT code", "energy_above_hull_meV_per_atom": 79, "magnetic_order": "none"}, "notes_on_the_results": {"notes": ["Within 1.5 eV of the Fermi level the density of states, per eV and atom and averaged over about 0.1 eV, is highest (1.70) at +1.45 eV. Within 1.5 eV of the Fermi level it is lowest (0.34) at −1.35 eV."]}, "run_times": {"this_property": ["Our DFT code, r²SCAN single point with density of states (11 atoms, 9×9×9 k-mesh, 16×16×16 k-mesh for the density of states): 81 s on 16 vCPUs (AMD EPYC)."]}}